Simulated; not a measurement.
{"formula": "Sr3Hf2TiO9", "space_group": "P-3m1", "property": "electric field gradients and quadrupole couplings", "method": {"name": "r²SCAN", "program": "dft", "known_error": "In our tests on 74 crystals, 83 quadrupole couplings of various elements lay typically 10% from the measured ones, and within 25% four times in five, though small ones can be far off."}, "notes": ["The gradients are for atoms at rest. Vzz is the tensor's principal value of largest size. A coupling is the size of eQVzz/h, for the isotope's tabulated quadrupole moment Q (Stone, IAEA, INDC(NDS)-0833, 2021). A site's number counts its element's sites in the structure's order.", "Spin–orbit coupling is left out, which can move the gradients at and beside Hf. In our tests it moved some heavy elements' by next to nothing, and Bi's in Bi₂Se₃ by over half.", "The remaining notes are on the crystal's structure and ground state.", "In a wide-gap oxide of Ti, V, Nb, Ta, Mo or W, the gap in r²SCAN is typically 0 to 15% below the measured edge of absorption, by our tests."], "structure": {"cell": {"a": 5.72, "c": 7.015}, "sites": [["Sr", "1a", 0, 0, 0], ["Sr", "2d", "1/3", "2/3", 0.3375], ["Hf", "2d", "1/3", "2/3", 0.8277], ["Ti", "1b", 0, 0, 0.5], ["O", "3e", 0.5, 0, 0], ["O", "6i", 0.162, 0.838, 0.66]], "relaxed_in": "r²SCAN", "starting_structure": "a calculated one from the Alexandria database"}, "values": {"sites": {"Sr1": {"Vzz_1e21_V_per_m2": -0.24, "asymmetry": 0.0, "isotope": "87Sr", "quadrupole_coupling_size_MHz": 1.8, "highest_NQR_line_MHz": 0.3}, "Sr2": {"Vzz_1e21_V_per_m2": 0.25, "asymmetry": 0.0, "isotope": "87Sr", "quadrupole_coupling_size_MHz": 1.83, "highest_NQR_line_MHz": 0.305}, "Hf": {"Vzz_1e21_V_per_m2": -1.22, "asymmetry": 0.0, "isotope": "177Hf", "quadrupole_coupling_size_MHz": 99.7, "highest_NQR_line_MHz": 21.4}, "Ti": {"Vzz_1e21_V_per_m2": 0.31, "asymmetry": 0.0, "Vzz_axis": "along c", "isotope": "49Ti", "quadrupole_coupling_size_MHz": 1.83, "highest_NQR_line_MHz": 0.393}, "O1": {"Vzz_1e21_V_per_m2": -1.26, "asymmetry": 0.07, "isotope": "17O", "quadrupole_coupling_size_MHz": 0.781, "highest_NQR_line_MHz": 0.234}, "O2": {"Vzz_1e21_V_per_m2": 0.137, "asymmetry": 0.73, "isotope": "17O", "quadrupole_coupling_size_MHz": 0.085, "highest_NQR_line_MHz": 0.023}}}, "ground_state": {"method": "r²SCAN", "program": "dft", "energy_above_hull_meV_per_atom": 31, "magnetic_order": "none"}, "run_times": {"this_property": ["r²SCAN single point with electric field gradients (15 atoms, 243 k-points): 11 s on 4 vCPUs (AMD EPYC)."]}}